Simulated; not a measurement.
{"formula": "TlCuHfSe3", "space_group": "Cmcm", "property": "surface energy and band edges", "of": {"face": "(0 4 1)", "terminations": ["Tl, with Se (out of HfSe2) at 0.86 Å, Se at 1.07 Å, Tl at 1.77 Å, Cu at 2.27 Å, Se at 2.46 Å, Hf at 2.61 Å and Cu at 2.96 Å beneath it as cut", "Se, with HfSe (out of HfSe2) at 1.87 Å, Se at 2.07 Å and Cu at 3.27 Å beneath it as cut"]}, "method": {"name": "r²SCAN on a slab", "program": "dft"}, "notes": ["The cut isn't flat, but goes round some atoms.", "The cut breaks 20.5 Tl–Se (3.32 to 3.54 Å), 1.2 Cu–Se (2.40 Å) and 1.2 Hf–Se (2.71 Å) bonds per nm², besides 2.4 Cu–Hf (3.23 Å) contacts, for the two new faces together.", "The slab's two sides differ, so its energy and stress are their means, and any pair of numbers is in the order of the terminations.", "The slab is bare and stoichiometric. A learned potential (PET-OMat) chose its cut.", "The values leave out spin–orbit coupling.", "The remaining notes are on the crystal's structure and ground state.", "r²SCAN puts Cu's and Ag's filled d levels too high, so such a compound's gap is typically 0.6 to 1.1 eV too narrow, and can close."], "caution": "Some of these results are doubtful; see the notes after them.", "structure": {"cell": {"a": 3.848, "b": 14.698, "c": 10.142}, "sites": [["Tl", "4c", 0, 0.2516, 0.25], ["Cu", "4c", 0, 0.5375, 0.25], ["Hf", "4a", 0, 0, 0], ["Se", "4c", 0, 0.9355, 0.25], ["Se", "8f", 0, 0.3758, 0.549]], "relaxed_in": "r²SCAN", "starting_structure": "a calculated one from the Materials Project", "slab": {"atoms": 60, "thickness_A": 17.3, "surface_cell": {"a": 3.85, "b": 21.66, "gamma": 84.9}}}, "values": {"mean_surface_energy_J_per_m2": null, "ionisation_energy_eV": null, "electron_affinity_eV": null}, "ground_state": {"method": "r²SCAN", "program": "dft", "energy_above_hull_meV_per_atom": 0, "magnetic_order": "none"}, "notes_on_the_results": {"notes": ["As cut, the slab seems to have an electric field inside, from a polar cut or from charge that passes between its sides, and it wasn't relaxed. Another termination of this face needn't have one. Such a field tilts a slab's levels, and makes its energy depend on its thickness. So its figures are unreliable, and none is given as a value."], "on_the_method": {"known_error": "None applies, since it gives no value."}}, "run_times": {"this_property": ["The learned potential PET-OMat, first guess at the structure, which DFT may not use (12 atoms): 9 s on 4 vCPUs (AMD EPYC).", "The learned potential PET-OMat, screening and relaxations of candidate slabs, 3 runs (at most 128 atoms): from 82 s (1 face) to 6.1 min (14 faces) on 16 vCPUs (AMD EPYC), summing to 10 min.", "r²SCAN relaxation in a fixed cell (24 atoms, 18 k-points, cell with vacuum, 6 steps): 94 s on 4 vCPUs (Intel Xeon 6975P-C).", "r²SCAN relaxation in a fixed cell, 5 runs (cell with vacuum): from 29 s (36 atoms, 18 k-points, 4 steps) to 28 min (120 atoms, 6 k-points, 23 steps) on 16 vCPUs, summing to 37 min.", "r²SCAN single point, 7 runs: from 23 s (24 atoms, 10 k-points, cell with vacuum) to 2.6 min (36 atoms, 24 k-points, cell with vacuum) on 4 vCPUs, summing to 7.2 min.", "r²SCAN single point, 10 runs: from 60 s (36 atoms, 16 k-points, cell with vacuum) to 6.1 min (60 atoms, 45 k-points, cell with vacuum) on 16 vCPUs, summing to 28 min.", "r²SCAN single point with band energies, 3 runs (cell with vacuum): from 54 s (36 atoms, 24 k-points, bands at 21 k-points) to 7.5 min (120 atoms, 8 k-points, bands at 11 k-points) on 16 vCPUs, summing to 14 min.", "r²SCAN single point with band energies (12 atoms, 81 k-points, bands at 1 k-point): 25 s on 4 vCPUs (Intel Xeon Platinum 8124M).", "HSE06 single point with band energies (12 atoms, 81 k-points, bands at 3 k-points): 65 s on 16 vCPUs (Intel Xeon).", "HSE06 single point, 2 runs (cell with vacuum): 1.8 min (24 atoms, 10 k-points) and 3.6 min (36 atoms, 5 k-points) on 16 vCPUs (Intel Xeon).", "Together these used 26 vCPU-hours.", "These runs were for 5 cuts of its faces together."]}}